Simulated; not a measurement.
{"formula": "Ti3SiC2", "space_group": "P6_3/mmc", "property": "the elastic constants, and the bulk, shear and Young's moduli", "method": {"name": "small strains, starting from the crystal as relaxed in vdW-DF-cx", "program": "VASP 6.6.1", "run_in": "vdW-DF-cx", "as_run": ["VASP strained the relaxed crystal, in vdW-DF-cx."], "in_general": "The cell is strained slightly along each independent direction, its atoms are relaxed, and the elastic constants are read from the stresses, in the ground state's own method and magnetic order. The moduli are Hill's means for a dense polycrystal at 0 K. They say how a perfect crystal gives at first, and nothing of when it yields or breaks. Our DFT code, VASP or ABINIT gives the forces and stresses, and our own scripts fit the constants to them. Outside our DFT code they also relax the atoms, and they correct VASP's stress for its cutoff."}, "notes": ["VASP strained the relaxed crystal, in vdW-DF-cx."], "structure": {"cell": {"a": 3.052, "c": 17.611}, "sites": [["Ti", "2a", 0, 0, 0], ["Ti", "4f", "1/3", "2/3", 0.135], ["Si", "2b", 0, 0, 0.25], ["C", "4f", "1/3", "2/3", 0.5722]], "relaxed_in": "vdW-DF-cx", "starting_structure": "a measured one from the Crystallography Open Database"}, "values": {"bulk_modulus_in_GPa": 194, "shear_modulus_in_GPa": 147, "Young's_modulus_in_GPa": 352}, "notes_on_the_results": {"notes": ["Elastic constants in GPa (atoms relaxed under strains of about 2%, x along a and y in the plane of a and b): C₁₁ = 380, C₁₂ = 92.9, C₁₃ = 109, C₃₃ = 367, C₄₄ = 161.", "A polycrystal, by Hill's mean: bulk modulus 194 GPa, shear modulus 147 GPa, Young's modulus 352 GPa, Poisson's ratio 0.20."]}, "run_times": {"this_calculation": ["The learned potential PET-OMat, finite-difference Hessian to precondition DFT's relaxation, 4 runs (12 atoms): 11 to 14 s each on 4 vCPUs (Intel Xeon), summing to 51 s.", "VASP, vdW-DF-cx relaxation in a fixed cell for the elastic constants, 4 runs (12 atoms, 1,444 k-points, 3 steps): 9.3 to 25 min each on 16 vCPUs (AMD EPYC), summing to 69 min.", "Together these used 19 vCPU-hours."]}}